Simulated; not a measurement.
{"formula": "MgCoBr4", "space_group": "C2/m", "property": "effective masses", "method": {"name": "r²SCAN+U+rVV10 without spin–orbit coupling or phonons, as the bare bands' conductivity masses, averaged over each edge's carriers at 300 K", "program": "The DFT code and BoltzTraP2 26.3.1"}, "notes": ["The layers lie in the bc plane.", "A carrier's mass is the harmonic mean over directions.", "The distance to the next band is the least at one k-point, among the states within 0.1 eV of the edge.", "The moments are held in their order, which a real crystal may have lost at 300 K. Another order, even of nearly the same energy, can halve or double a heavy mass.", "Values are capped at 50 mₑ. A heavier mass is only rough, and the interpolation's noise can make it far too light.", "These masses can depend strongly on the U, and with the same U two codes differed by a quarter in one of our tests. Real carriers in such a crystal may hop as small polarons, which are left out.", "The remaining notes are on the crystal's structure and ground state.", "In our tests on five chlorides and bromides, the gap in r²SCAN with a U was up to 1.5 eV too narrow.", "r²SCAN+U+rVV10 can choose the wrong magnetic order, or give one to a crystal that really has none."], "caution": "Some of these results are doubtful; see the notes after them.", "values": {"electron_mass_mₑ": 46, "electron_masses_by_direction_mₑ": {"along b": 16, "at 2° from a": "over 50", "at 2° from the normal to the ab plane": "over 50"}, "electron_mass_within_layers_mₑ": 31, "electron_density_of_states_mass_mₑ": 18, "effective_density_of_conduction_states_at_300_K_per_cm3": 2e+21, "distance_to_the_next_conduction_band_of_its_spin_eV": 0.45, "hole_mass_mₑ": 1.2, "hole_masses_by_direction_mₑ": {"along b": 0.46, "along a": 3.4, "normal to the ab plane": "over 50"}, "hole_mass_within_layers_mₑ": 0.91, "hole_density_of_states_mass_mₑ": 2.4, "effective_density_of_valence_states_at_300_K_per_cm3": 9.4e+19, "distance_to_the_next_valence_band_of_its_spin_eV": 0.15}, "structure": {"cell": {"a": 12.6, "b": 3.785, "c": 6.555, "beta": 99.97}, "sites": [["Mg", "2a", 0, 0, 0], ["Co", "2d", 0, 0.5, 0.5], ["Br", "4i", 0.1172, 0, 0.3779], ["Br", "4i", 0.3804, 0, 0.1318]], "relaxed_in": "r²SCAN+U+rVV10 (U = 2.3 eV on Co)", "starting_structure": "a calculated one from the Alexandria database"}, "ground_state": {"method": "r²SCAN+U+rVV10", "program": "dft", "energy_above_hull_meV_per_atom": 4, "magnetic_order": "antiferromagnetic"}, "notes_on_the_results": {"notes": ["Electrons: 15.7 mₑ along b, 600 at 2° from a and 2200 at 2° from the normal to the ab plane, with a harmonic mean of 45.7. Within the layers the mass runs from 15.7 mₑ along b to 1900 along c, with a harmonic mean of 31.2, or 23.9 with the heavier counted as 50. Their density-of-states mass, with all bands and valleys, is 18.2 mₑ. At the edge's own wavevector, the next band of its spin lies 0.52 eV higher. Among the states within 0.1 eV of the edge, that vertical distance falls to about 0.45 eV.", "Holes: 0.46 mₑ along b, 3.42 along a and over 290 normal to the ab plane, with a harmonic mean of 1.20. Within the layers the mass runs from 0.46 mₑ along b to 83 along c, with a harmonic mean of 0.91, or 0.90 with the heavier counted as 50. Their density-of-states mass, with all bands and valleys, is 2.42 mₑ. At the edge's own wavevector, the next band of its spin lies 0.33 eV lower. Among the states within 0.1 eV of the edge, that vertical distance falls to about 0.15 eV.", "The magnetic cell is twice as large as the crystal's primitive cell. That folds the bands, so the next band can be the same one, brought from another wavevector."], "on_the_method": {"known_error": "We have no test on magnets or on bands as narrow as its electrons', whose masses depend strongly on the functional and the U, and whose real carriers often hop as small polarons."}}, "run_times": {"this_property": ["r²SCAN+U+rVV10 single point with band energies, 6 runs (12 atoms, 120 k-points, spin-polarised): from 11 s (bands at 1 k-point) to 56 s (bands at 320 k-points) on 16 vCPUs, summing to 3.1 min.", "BoltzTraP2, band interpolation and Boltzmann transport (12 atoms, 12 bands, 510 irreducible k-points): 13 s on 4 vCPUs (AMD EPYC).", "Together these used 51 vCPU-minutes."]}}